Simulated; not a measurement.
{"formula": "SrGa", "space_group": "Cmcm", "property": "Bader charges", "method": {"name": "r²SCAN, with Bader's analysis of the density", "program": "our DFT code", "known_error": "In our tests on over 100 crystals, our DFT code's and VASP's mean charges of an element differed by 0.01 e in the median, and by about 0.3 e at most, in perchlorates, where our DFT code's match a calculation with all the electrons."}, "notes": ["A Bader charge is not an oxidation state: in a salt it's usually smaller, and in an alloy it also counts how the atoms share the space.", "Our own script averages the atoms' charges, and gives any maximum of the density on a bond between two like atoms of a non-metal or metalloid to those atoms.", "Electrons between the atoms, as in an electride, count as an atom's unless the density has a maximum there."], "values": {"mean_charges_e": {"Sr": 1.29, "Ga": -1.29}, "mean_basin_volumes_Å3": {"Sr": 23.6, "Ga": 38.9}}, "structure": {"cell": {"a": 4.801, "b": 11.803, "c": 4.415}, "sites": [["Sr", "4c", 0, 0.1414, 0.25], ["Ga", "4c", 0, 0.4425, 0.25]], "relaxed_in": "r²SCAN", "starting_structure": "a calculated one from the Alexandria database"}, "ground_state": {"method": "r²SCAN", "program": "our DFT code", "energy_above_hull_meV_per_atom": 25, "magnetic_order": "none"}, "run_times": {"this_property": ["Our DFT code, r²SCAN single point with Bader charges (4 atoms, 1,760 k-points): 34 s on 4 vCPUs (Intel Xeon)."]}}